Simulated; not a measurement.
{"formula": "V4C3As", "space_group": "P6_3/mmc", "property": "optical response and colour of a metal", "method": {"name": "r²SCAN", "program": "dft", "known_error": "In our tests on 21 metals, its reflectance near 633 nm missed the measured one by 4 percentage points in the median, but by 19 to 28 in copper, TiN and AuAl₂, and in an earlier test by 38 in VN."}, "notes": ["The spectrum is that of independent particles, without local fields or spin–orbit coupling. The free electrons' damping isn't calculated, but taken as 0.1 eV. The transitions between bands are smeared by 0.1 eV, and their lifetimes, which would smooth peaks and dips, are left out.", "A reflectance is a flat surface's at normal incidence, and the colour is that of its mirror reflection in daylight. They and ε are means over polarisations. The film is free-standing and has that mean ε, and the sunlight is AM1.5G. The sphere is far smaller than the wavelength, and a value for a range is a mean over photon energy.", "The lowest plasmon is taken as the first energy at which ε₁ rises through zero with an ε₂ under 2, or under 5 if that zero is sharp. The strongest peak of energy loss can lie far higher. Over 8 eV ε₁ often grazes zero, so the plasmon can be many eV wide, and another zero could have counted. Its energy hasn't been tested against measurement."], "values": {"unscreened_plasma_energy_of_free_electrons_eV": 3.18, "polarisation_of_plasmon_and_onset": "none, as they are those of the mean ε", "lowest_plasmon_eV": 12.99, "interband_onset_eV": null, "reflectance_percent": {"450 nm": 49, "550 nm": 55, "633 nm": 60, "650 nm": 61}, "permittivity_at_633_nm": {"ε1": -5.8, "ε2": 21}, "interband_ε2": {"0.5 eV": 67, "0.75 eV": 61, "1 eV": 64, "1.25 eV": 54, "1.5 eV": 33, "2 eV": 21, "3 eV": 13, "5 eV": 13}, "plasmonic_quality_−ε1/ε2_at_633_nm": 0.27, "colour_CIELAB": {"L*": 79, "a*": 3, "b*": 7, "C*": 8}, "sunlight_absorbed_by_an_opaque_piece_percent": 39, "daylight_through_a_10_nm_film_percent": 25, "width_of_hyperbolic_range_eV": 0.0, "absorption_of_a_small_sphere_in_water_um2_per_um3": {"400 to 700 nm": 15, "700 to 1350 nm": 3.5}, "mean_interband_ε2_from_800_to_2500_nm": 56}, "structure": {"cell": {"a": 2.995, "c": 21.177}, "sites": [["V", "4e", 0, 0, 0.1624], ["V", "4f", "1/3", "2/3", 0.0576], ["C", "2a", 0, 0, 0], ["C", "4f", "1/3", "2/3", 0.6131], ["As", "2c", "1/3", "2/3", 0.25]], "relaxed_in": "r²SCAN", "starting_structure": "a calculated one from the Open Quantum Materials Database"}, "ground_state": {"method": "r²SCAN", "program": "dft", "energy_above_hull_meV_per_atom": 66, "magnetic_order": "none"}, "notes_on_the_results": {"notes": ["The mean ε₁ first rises through zero at 0.49 eV, but with an ε₂ of 75 that is too damped to count as a plasmon. The lowest zero that is sharp, or has little loss, is the plasmon at 12.99 eV.", "The mean ε₂ of the transitions between bands is already over 1 at 0.3 eV, the lowest energy that is looked at, so no onset is given. A clear window, in which it stays under 1 just above the plasmon, is looked for only where the plasmon lies under 5 eV.", "At 633 nm, depending on the polarisation, it reflects 58% across c and 66% along c, a contrast of 8 points.", "The absorption of a small sphere of it in water has no strong, clear peak between 0.5 and 5 eV, but rises to 36 μm² per μm³ by 5 eV. The sphere's plasmon needs ε₁ near −3.5 and a small ε₂.", "From 2.35 eV to 2.99 eV, ε₁ is negative for one polarisation and positive for another, and that is the widest of several such stretches. But to count as hyperbolic it has to be larger in size than ε₂ in both, and no such range is 0.05 eV wide. Within that stretch it comes nearest at 2.56 eV, where ε is 2.2 + 16i across c and −2.6 + 13i along c."]}, "run_times": {"this_property": ["r²SCAN single point with independent-particle optics (16 atoms, 450 k-points, 180 bands, k·p interpolation between the k-points): 3.7 min on 4 vCPUs (Intel Xeon)."]}}